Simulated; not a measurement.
{"formula": "CsClF4", "space_group": "I4/mcm", "property": "Bader charges", "method": {"name": "r²SCAN, with Bader's analysis of the density", "program": "our DFT code", "known_error": "In our tests on over 100 crystals, our DFT code's and VASP's mean charges of an element differed by 0.01 e in the median, and by about 0.3 e at most, in perchlorates, where our DFT code's match a calculation with all the electrons."}, "notes": ["A Bader charge is not an oxidation state: in a salt it's usually smaller, and in an alloy it also counts how the atoms share the space.", "Our own script averages the atoms' charges, and gives any maximum of the density on a bond between two like atoms of a non-metal or metalloid to those atoms.", "The remaining notes are on the crystal's structure and ground state.", "The gap of a halide in r²SCAN is typically 25 to 35% too narrow, by our tests."], "structure": {"cell": {"a": 6.665, "c": 11.638}, "sites": [["Cs", "4a", 0, 0, 0.25], ["Cl", "4d", 0, 0.5, 0], ["F", "16l", 0.1364, 0.6364, 0.1102]], "relaxed_in": "r²SCAN", "starting_structure": "a calculated one, made by putting other elements into a structure from the Materials Project or the Crystallography Open Database and relaxing it with the learned potential PET-OMat"}, "values": {"mean_charges_e": {"Cs": 0.96, "Cl": 1.22, "F": -0.54}, "mean_basin_volumes_Å3": {"Cs": 36.5, "Cl": 16.4, "F": 17.2}}, "ground_state": {"method": "r²SCAN", "program": "our DFT code", "energy_above_hull_meV_per_atom": 15, "magnetic_order": "none"}, "notes_on_the_results": {"notes": ["The basins leave out 6% of the cell, where the density is under 0.001 electrons per bohr³.", "The remaining notes are on the crystal's structure and ground state.", "The crystal lies 15 meV per atom above another structure of this formula, one from Alexandria in space group C2/c."]}, "run_times": {"this_property": ["Our DFT code, r²SCAN single point with Bader charges (12 atoms, 144 k-points): 18 s on 4 vCPUs (Intel Xeon)."]}}